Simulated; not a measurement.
{"formula": "CdNi4O8", "space_group": "R-3m", "property": "magnetocrystalline anisotropy and orbital moments", "method": {"name": "r²SCAN with spin–orbit coupling, by second variation with a local stand-in for r²SCAN's exchange–correlation kernel in the spins' response", "program": "dft", "known_error": "On insulators with first-row d³ or high-spin d⁵ ions in our tests, it missed the measured anisotropy by up to 0.35 meV per magnetic atom."}, "notes": ["These values belong to the calculated collinear order, which may well not be the real one, and another order would have others.", "The finest k-mesh has 1,152 points, with 168 empty bands and a smearing of 0.1 eV.", "The remaining notes are on the crystal's structure and ground state.", "In our tests on oxides of divalent Mn or Ni, the gap in r²SCAN with a U was mostly too narrow, by up to 1.8 eV.", "r²SCAN+U can choose the wrong magnetic order, or give one to a crystal that really has none."], "caution": "Some of these results are doubtful; see the notes after them.", "structure": {"cell": {"a": 5.66, "c": 16.42}, "sites": [["Cd", "3a", 0, 0, 0], ["Ni", "3b", 0, 0, 0.5], ["Ni", "9d", 0.5, 0, 0.5], ["O", "6c", 0, 0, 0.2244], ["O", "18h", 0.1552, 0.8448, 0.1061]], "relaxed_in": "r²SCAN+U (U = 2.4 eV on Ni)", "starting_structure": "a calculated one, made by putting other elements into a structure from the Materials Project or the Crystallography Open Database and relaxing it with the learned potential PET-OMat"}, "values": {"anisotropy_constant_MJ_per_m3": null}, "ground_state": {"method": "r²SCAN+U", "program": "dft", "energy_above_hull_meV_per_atom": 53, "magnetic_order": "antiferromagnetic"}, "notes_on_the_results": {"notes": ["None of the figures below is given as a value, since r²SCAN loses the gap that the crystal has in its ground state.", "Spin–orbit coupling is added to the collinear state by second variation. In r²SCAN the spin moments within atomic spheres are Ni1 ±1.63; Ni2 ±0.04 and 0.00; O2 ±0.07 μB. This calculation leaves out the U, so its moments and gap differ from the ground state's.", "The easiest direction comes out as [−0.21 −0.42 1]. Spins along a cost 0.045 meV per magnetic atom more, and along [0.50 1 0.04], the hardest, 0.049. The barrier between the first two is K = 0.047 MJ/m³. The order has less symmetry than the crystal, and this is for the domain whose spins are reversed by the shortest step along [110] and kept by that along a.", "Orbital moments within atomic spheres, in second variation, with the spins along [−0.21 −0.42 1] and then along a, and positive where parallel to the atom's spin: Ni1 0.076 and 0.070; Ni2 0.002 and 0.003 μB.", "In the calculated order, spins are opposed in 2/3 of the Ni1–Ni1 pairs at 5.66 Å and in 2/3 at 6.37 Å. An element's sites are numbered as they come in the structure. The real crystal's pattern can be another."]}, "run_times": {"this_property": ["r²SCAN single point with force-theorem magnetic anisotropy, 3 runs (26 atoms, spin-polarised): from 1.7 min (75 k-points) to 14 min (144 k-points, 1,152-point k-mesh for the non-self-consistent bands) on 16 vCPUs (Intel Xeon), summing to 20 min.", "pymatgen, Ewald sums of magnetic dipoles: 1 s on 4 vCPUs (AMD EPYC).", "Together these used 5.4 vCPU-hours."]}}